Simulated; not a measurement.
{"formula": "Cs2Hg6S7", "space_group": "P4_2nm", "property": "an insulator's quasiparticle gap, as photoemission measures it", "method": {"name": "G₀W₀, starting from the crystal as relaxed in r²SCAN+rVV10", "program": "dft", "settings": {"start": "r²SCAN"}, "as_run": ["G₀W₀ from r²SCAN, by the DFT code, on the structure that r²SCAN+rVV10 relaxed in the DFT code, with the screening's full dependence on frequency and without spin–orbit coupling or phonons."], "by_quantity": ["band gap, least direct gap: G₀W₀ from r²SCAN"], "in_general": "One step of many-body perturbation theory corrects a starting functional's band edges for screened exchange and correlation. Excitons, phonons and spin–orbit coupling, which usually lower absorption edges, are left out. Started from r²SCAN it averaged 0.1 eV above 24 simple solids' measured gaps, and started from HSE06 0.3, scattering by 0.2. From r²SCAN, shallow filled d levels left gaps too narrow, by 1.4 eV in CuCl and 0.5 in ZnO, probably partly because our basis is incomplete. The DFT code calculates the quasiparticle levels. Our own scripts extrapolate them in plane waves and k-points, interpolate the corrections onto the crystal's denser bands, and for heavy atoms may estimate spin–orbit coupling from its effect in r²SCAN."}, "notes": ["G₀W₀ from r²SCAN, by the DFT code, on the structure that r²SCAN+rVV10 relaxed in the DFT code, with the screening's full dependence on frequency and without spin–orbit coupling or phonons."], "values": {"band_gap_by_G₀W₀_from_r²SCAN_in_eV": 1.73, "least_direct_gap_by_G₀W₀_from_r²SCAN_in_eV": 1.73, "excess_of_the_least_direct_gap_over_the_band_gap_by_G₀W₀_from_r²SCAN_in_eV": 0}, "structure": {"cell": {"a": 14.006, "c": 4.173}, "sites": [["Cs", "4c", 0.1694, 0.1694, 0], ["Hg", "4c", 0.4014, 0.4014, 0.1083], ["Hg", "8d", 0.0749, 0.652, 0.0085], ["S", "2a", 0, 0, 0.284], ["S", "4c", 0.3163, 0.3163, 0.5061], ["S", "8d", 0.0205, 0.3062, 0.5077]], "relaxed_in": "r²SCAN+rVV10", "starting_structure": "a measured one from the Crystallography Open Database"}, "notes_on_the_results": {"notes": ["Band gap by G₀W₀: 1.73 eV, direct, at Γ.", "In r²SCAN without rVV10, G₀W₀'s two edge states lie 1.00 eV apart. With bare exact exchange in place of r²SCAN's exchange and correlation they would lie 6.5 eV apart, so screening takes back 4.8 eV. The quasiparticles' weights Z are 0.75 at the top and 0.78 at the bottom.", "Convergence: 10 k-points, with the screening and the empty bands cut off at 100 eV, give an unconverged 1.54 eV. Extrapolating the mesh, from 4 and 10 points, changes that by +0.06 eV. Extrapolating the basis, by runs with harder PAW files and cutoffs of up to 260 eV on a coarser mesh, and by a remainder that is fitted to higher cutoffs in small cells, changes it by +0.12 eV. The numerical error is about ±0.08 eV, mostly from the k-mesh.", "Spin–orbit coupling changes r²SCAN's gap by under 0.02 eV."], "on_the_method": {"caveats": ["The numerical error is about ±0.08 eV, mostly from the k-mesh."], "uncertainty_of_the_calculation": {"band gap": "0.08 eV"}}}, "run_times": {"this_calculation": ["G₀W₀@r²SCAN quasiparticle energies with their ground state, 3 runs (30 atoms): from 1.8 min (2 k-points, 2,039 bands, 100 eV screening cutoff) to 2.5 min (2 k-points, 2,180 bands, 105 eV screening cutoff) on 16 vCPUs, summing to 6.5 min.", "G₀W₀@r²SCAN quasiparticle energies with their ground state, 3 runs (30 atoms): from 3.8 min (10 k-points, 2,039 bands, 100 eV screening cutoff) to 12 min (2 k-points, 7,973 bands, 260 eV screening cutoff) on 60 vCPUs (AMD EPYC), summing to 20 min.", "r²SCAN+rVV10 single point with band energies, 2 runs (30 atoms, 32 k-points): 23 s (bands at 1 k-point) and 26 s (bands at 4 k-points) on 16 vCPUs (Intel Xeon).", "r²SCAN single point (30 atoms, 12 k-points): 19 s on 4 vCPUs (AMD EPYC).", "r²SCAN single point (30 atoms, 81 k-points): 19 s on 16 vCPUs (AMD EPYC).", "r²SCAN single point with band energies (30 atoms, 32 k-points, bands at 45 k-points): 59 s on 16 vCPUs (AMD EPYC).", "r²SCAN single point with band energies, 2 runs (30 atoms, 32 k-points): 23 s (bands at 1 k-point) and 28 s (bands at 3 k-points) on 4 vCPUs (AMD EPYC).", "r²SCAN+SOC single point with band energies (30 atoms, 20 k-points, with a search for the band edges over many further k-points): 2.3 min on 16 vCPUs (AMD EPYC).", "Together these used 23 vCPU-hours."]}}